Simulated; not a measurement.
{"formula": "Ag3CuSe3", "space_group": "C2/m", "property": "relaxed structure and formation energy", "method": {"name": "r²SCAN", "program": "dft", "known_error": "On compounds other than oxides and halides in our tests, it missed measured formation enthalpies by 0.06 eV per atom and volumes by 1.6% on average. Its competing phases and elements may have used any of our builds. Put on one zero, their energies agreed within 0.13 meV per atom in nine of ten, but about one magnetic run in fifty ended in another state."}, "notes": ["A learned potential took the relaxation's first steps, and DFT finished it. No distortion of lower symmetry was looked for, except any that an order of spins or orbitals brings, so the crystal may be unstable against one.", "The hull is built from a list of measured and predicted phases of these elements, in the same method. Most of those were relaxed by a learned potential and then loosely by DFT, which in a few left the potential's cell as it was.", "In our tests the cohesive energies of 22 transition metals missed by 0.4 eV per atom on average, and a compound carries its elements' errors in proportion.", "The states at the Fermi level are averaged over about 0.1 eV.", "A label such as Ag1 counts that element's sites, in the structure's order.", "The formation energy is relative to fcc Ag, fcc Cu and trigonal Se.", "Our list of phases has no other structure of this formula, so none was compared."], "values": {"formation_energy_eV_per_atom": -0.066, "energy_above_hull_meV_per_atom": 80, "cohesive_energy_eV_per_atom": 2.94, "band_gap_eV": 0.0, "states_at_fermi_level_per_eV_per_atom": 0.57, "unenhanced_sommerfeld_coefficient_mJ_per_K2_per_mol_of_atoms": 1.34, "density_g_per_cm3": 7.14, "volume_Å3_per_atom": 20.75, "magnetic_order": "none", "dimensions_of_bonding": 3, "is_polar": false, "nearest_neighbours_Å": {"Cu–Se": 2.42, "Ag–Se": 2.57}, "neighbours": {"Ag1": "6 Se (2 at 2.63, 2 at 2.64 and 2 at 3.20 Å) [AgSe₆ octahedron, uneven bonds, angles 80 to 99°]", "Ag2": "4 Se (2 at 2.57 and 2 at 2.85 Å) and 2 Ag at 3.03 Å [AgSe₄, with angles of 86, 101, 119 and 165°]", "Ag3": "3 Se (1 at 2.62 and 2 at 2.71 Å), 1 Cu at 2.72 Å and 3 Ag (2 at 3.03 and 1 at 3.15 Å)", "Cu": "4 Se (2 at 2.42, 1 at 2.43 and 1 at 2.53 Å), 1 Cu at 2.54 Å and 1 Ag at 2.72 Å [CuSe₄ tetrahedron, angles 104 to 122°]", "Se1": "2 Cu at 2.43 and 2.53 Å and 3 Ag (1 at 2.62 and 2 at 2.64 Å)", "Se2": "1 Cu at 2.42 Å and 5 Ag (4 at 2.57 to 2.85 and 1 at 3.20 Å)"}, "lowest_mixture_of_other_formulas": [{"formula": "Ag2Se", "space_group": "P2_12_12_1", "share_of_atoms": 0.571, "formation_energy_eV_per_atom": -0.132, "structure_is_from": "the Materials Project"}, {"formula": "CuSe", "space_group": "P-3m1", "share_of_atoms": 0.286, "formation_energy_eV_per_atom": -0.203, "structure_is_from": "our own calculations"}, {"formula": "AgSe2", "space_group": "Pnnm", "share_of_atoms": 0.143, "formation_energy_eV_per_atom": -0.088, "structure_is_by_analogy": true}], "energy_above_that_mixture_meV_per_atom": 80}, "structure": {"cell": {"a": 7.582, "b": 12.041, "c": 6.646, "beta": 106.8}, "sites": [["Ag", "4g", 0, 0.1682, 0], ["Ag", "4h", 0, 0.297, 0.5], ["Ag", "4i", 0.4654, 0, 0.2229], ["Cu", "4i", 0.161, 0, 0.6287], ["Se", "4i", 0.1292, 0, 0.2548], ["Se", "8j", 0.1938, 0.3239, 0.2449]], "relaxed_in": "r²SCAN", "before_relaxation": {"source": "a calculated one from the Alexandria database", "space_group": "C2/m", "cell": {"a": 7.663, "b": 12.183, "c": 6.745, "beta": 107.25}, "sites": [["Ag", "4g", 0, 0.1687, 0], ["Ag", "4h", 0, 0.2971, 0.5], ["Ag", "4i", 0.4635, 0, 0.2231], ["Cu", "4i", 0.1615, 0, 0.6267], ["Se", "4i", 0.1264, 0, 0.2525], ["Se", "8j", 0.1924, 0.324, 0.2476]]}}, "notes_on_the_results": {"notes": ["Through its 6 Se, Ag1 shares edges with 5 Ag and 2 Cu, and corners with 10 Ag (Ag–Se–Ag 98 to 168°) and 4 Cu. Through its 4 Se, Ag2 shares edges with 4 Ag, and corners with 8 Ag (Ag–Se–Ag 70 to 168°) and 4 Cu. Through its 3 Se, Ag3 shares an edge with 1 Cu, and corners with 10 Ag (Ag–Se–Ag 70 to 146°) and 2 Cu. Through its 4 Se, Cu shares edges with 3 Ag and 1 Cu, and corners with 10 Ag.", "No lower state came from starting with parallel spins."]}, "run_times": {"relaxation_and_ground_state": ["The learned potential PET-MAD, first guess at the structure, which DFT may not use (14 atoms): 11 s on 4 vCPUs (AMD EPYC).", "r²SCAN single point, 2 runs (14 atoms): 40 s (36 k-points, spin-polarised) and 44 s (120 k-points, light settings) on 4 vCPUs (Intel Xeon).", "r²SCAN single point, 3 runs (14 atoms): from 24 s (120 k-points, spin-polarised, light settings) to 32 s (336 k-points) on 16 vCPUs (Intel Xeon), summing to 80 s.", "r²SCAN relaxation (14 atoms, 150 k-points, 6 steps): 33 s on 16 vCPUs (Intel Xeon).", "r²SCAN single point with band energies (14 atoms, 180 k-points, bands at 260 k-points): 72 s on 16 vCPUs (Intel Xeon).", "Together these used 56 vCPU-minutes."]}}